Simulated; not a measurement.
{"formula": "LaTiIr2Zn", "space_group": "I-4m2", "property": "electric field gradients and quadrupole couplings", "method": {"name": "r²SCAN", "program": "dft", "known_error": "These runs use's own PAW data, which differ from the ground state's."}, "notes": ["The gradients are for atoms at rest. Vzz is the tensor's principal value of largest size. A coupling is the size of eQVzz/h, for the isotope's tabulated quadrupole moment Q (Stone, IAEA, INDC(NDS)-0833, 2021).", "Spin–orbit coupling is left out, which can move the gradients at and beside Ir. In our tests it moved some heavy elements' by next to nothing, and Bi's in Bi₂Se₃ by over half."], "caution": "Some of these results are doubtful; see the notes after them.", "values": {"sites": {"La": {"Vzz_1e21_V_per_m2": 8.61, "asymmetry": 0.0, "isotope": "139La", "quadrupole_coupling_size_MHz": 42.9, "highest_NQR_line_MHz": 9.19}, "Ti": {"Vzz_1e21_V_per_m2": 0.76, "asymmetry": 0.0, "isotope": "49Ti", "quadrupole_coupling_size_MHz": 4.51, "highest_NQR_line_MHz": 0.967}, "Ir": {"Vzz_1e21_V_per_m2": -23.1, "asymmetry": 0.57, "Vzz_axis": "along c (towards a neighbouring Ir)", "isotope": "191Ir", "quadrupole_coupling_size_MHz": 455, "highest_NQR_line_MHz": 240}, "Zn": {"Vzz_1e21_V_per_m2": 0.96, "asymmetry": 0.0, "isotope": "67Zn", "quadrupole_coupling_size_MHz": 2.84, "highest_NQR_line_MHz": 0.852}}}, "structure": {"cell": {"a": 4.093, "c": 11.46}, "sites": [["La", "2a", 0, 0, 0], ["Ti", "2c", 0, 0.5, 0.25], ["Ir", "4e", 0, 0, 0.3856], ["Zn", "2d", 0, 0.5, 0.75]], "relaxed_in": "r²SCAN", "starting_structure": "a calculated one from the Alexandria database"}, "ground_state": {"method": "r²SCAN", "program": "dft", "energy_above_hull_meV_per_atom": 60, "magnetic_order": "none"}, "notes_on_the_results": {"notes": ["By Löwdin's projections in the DFT code, Ir's d orbitals hold 8.21 electrons, and dxy + dx²−y² − (dxz + dyz)/2 − dz² is +0.13, with z along the axis of Vzz. These counts move charge from anions to cations, so they compare only between sites with like neighbours, and to about 0.03 electron. A positive imbalance makes Vzz more positive, but uneven p orbitals, which aren't counted, often outweigh it.", "The gradient at Ir is less sure than the known error says.", "At La, Ti and Zn, a coarser mesh of k-points may change the gradient by up to a quarter, or by 0.04 × 10²¹ V/m² where it is small."]}, "run_times": {"this_property": ["r²SCAN single point with electric field gradients (5 atoms, 4,000 k-points): 45 s on 4 vCPUs (Intel Xeon).", "r²SCAN single point with electric field gradients on a coarser k-mesh as a check (5 atoms, 1,944 k-points): 36 s on 4 vCPUs (Intel Xeon).", "r²SCAN single point (5 atoms, 864 k-points): 26 s on 4 vCPUs (AMD EPYC).", "Together these used 7.1 vCPU-minutes."]}}